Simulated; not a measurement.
{"formula": "BaSrPt10", "space_group": "Pmmm", "property": "Bader charges", "method": {"name": "r²SCAN, with Bader's analysis of the density", "program": "our DFT code", "known_error": "In our tests on over 100 crystals, our DFT code's and VASP's mean charges of an element differed by 0.01 e in the median, and by about 0.3 e at most, in perchlorates, where our DFT code's match a calculation with all the electrons."}, "notes": ["A Bader charge is not an oxidation state: in a salt it's usually smaller, and in an alloy it also counts how the atoms share the space.", "Our own script averages the atoms' charges, and gives any maximum of the density on a bond between two like atoms of a non-metal or metalloid to those atoms.", "Electrons between the atoms, as in an electride, count as an atom's unless the density has a maximum there.", "The values leave out spin–orbit coupling."], "values": {"mean_charges_e": {"Ba": 1.36, "Sr": 1.48, "Pt": -0.28}, "mean_basin_volumes_Å3": {"Ba": 22.2, "Sr": 17.0, "Pt": 18.9}}, "structure": {"cell": {"a": 4.337, "b": 5.509, "c": 9.557}, "sites": [["Ba", "1a", 0, 0, 0], ["Sr", "1g", 0, 0.5, 0.5], ["Pt", "1d", 0.5, 0, 0.5], ["Pt", "1f", 0.5, 0.5, 0], ["Pt", "2q", 0, 0, 0.3368], ["Pt", "2r", 0, 0.5, 0.1705], ["Pt", "4v", 0.5, 0.2516, 0.2539]], "relaxed_in": "r²SCAN", "starting_structure": "a calculated one from the Alexandria database"}, "ground_state": {"method": "r²SCAN", "program": "our DFT code", "energy_above_hull_meV_per_atom": 1, "magnetic_order": "none"}, "run_times": {"this_property": ["Our DFT code, r²SCAN single point with Bader charges (12 atoms, 378 k-points): 48 s on 4 vCPUs (AMD EPYC)."]}}